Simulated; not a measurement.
{"formula": "KIO3", "space_group": "R3m", "property": "relaxed structure and ground state", "method": {"name": "r²SCAN+rVV10", "program": "dft", "spin_orbit_shift_from": {"band gap": "r²SCAN+rVV10+SOC", "formation energy": "r²SCAN+rVV10+SOC"}, "in_general": "The crystal is relaxed with density functional theory in a plane-wave PAW code, using r²SCAN+rVV10, with spin. That is r²SCAN, a meta-GGA functional, with the nonlocal rVV10 term for dispersion forces. DFT starts from a learned potential's guess (PET-MAD or PET-OMat) where that lies near the starting structure, and from the starting structure too where the guess goes far. A few collinear magnetic orders are tried wherever a moment survives, and the relaxation keeps the starting symmetry unless such an order lowers it. All this is at 0 K, for perfectly ordered crystals, without zero-point energy, spin–orbit coupling or a Hubbard U.", "caveats": ["At room temperature the crystal is triclinic, so a measurement may be of that form and not of this one."]}, "values": {"volume_Å3_per_atom": 17.21, "density_g_per_cm3": 4.13, "formation_energy_eV_per_atom": -1.041, "cohesive_energy_eV_per_atom": 3.23, "band_gap_eV": 2.76, "least_direct_gap_eV": 2.76, "formation_energy_with_spin_orbit_eV_per_atom": -1.029, "band_gap_with_spin_orbit_eV": 2.52, "magnetic_order": "none"}, "structure": {"cell": {"a": 6.197, "c": 7.762}, "sites": [["K", "3a", 0, 0, 0], ["I", "3a", 0, 0, 0.4981], ["O", "9b", 0.149, 0.851, 0.3858]], "relaxed_in": "r²SCAN+rVV10", "starting_structure": "a calculated one from the Materials Project", "before_relaxation": {"space_group": "R3m", "cell": {"a": 6.203, "c": 7.864}, "sites": [["K", "3a", 0, 0, 0], ["I", "3a", 0, 0, 0.4985], ["O", "9b", 0.1488, 0.8512, 0.3883]]}}, "notes_on_the_results": {"notes": ["Relaxed KIO₃: space group R3m, 5 atoms in the primitive cell, 17.21 Å³ per atom, 4.13 g/cm³", "Neighbours: K has 12 O (3 at 2.94, 6 at 3.13 and 3 at 3.39 Å) [KO₁₂ cuboctahedron]. I has 3 O at 1.82 Å [IO₃ trigonal pyramid]. O has 1 I at 1.82 Å and 4 K (1 at 2.94, 2 at 3.13 and 1 at 3.39 Å). The shortest K–I distance is 3.80 Å.", "Formation energy: −1.041 eV per atom, from bcc K (space group Im-3m), solid I₂ (space group Cmce) and O₂ molecules.", "Magnetism: no moments survive from a start with parallel spins.", "Band gap (r²SCAN+rVV10): 2.76 eV, direct, at the zone-boundary point k = (0, 0, 1.5). Here k is in the reciprocal axes of the conventional cell.", "Band gap in r²SCAN+rVV10, with spin–orbit coupling: 2.52 eV, against 2.76 eV without it. With it the gap is direct, or nearly so.", "In r²SCAN+rVV10 the coupling raises the formation energy by 0.012 eV per atom, to −1.029."]}, "run_times": {"this_calculation": ["r²SCAN+rVV10 single point, 3 runs (5 atoms): from 4 s (80 k-points) to 10 s (108 k-points, spin-polarised) on 4 vCPUs (AMD EPYC), summing to 23 s.", "r²SCAN+rVV10 relaxation (5 atoms, 108 k-points, 8 steps): 22 s on 4 vCPUs (AMD EPYC).", "r²SCAN+rVV10 single point with band energies, 2 runs (5 atoms, 108 k-points): 4 s (bands at 3 k-points) and 9 s (bands at 101 k-points) on 4 vCPUs (AMD EPYC).", "r²SCAN+rVV10+SOC single point with band energies (5 atoms, 80 k-points, bands at 7 k-points): 12 s on 4 vCPUs (AMD EPYC).", "r²SCAN+rVV10+SOC single point with band energies (5 atoms, 80 k-points, with a search for the band edges over many further k-points): 15 s on 16 vCPUs (AMD EPYC).", "Together these used 8.7 vCPU-minutes."]}}